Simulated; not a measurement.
{"formula": "Ba3SnP4", "space_group": "Pnma", "property": "effective masses", "method": {"name": "r²SCAN+rVV10 without spin–orbit coupling or phonons, as the bare bands' conductivity masses, averaged over each edge's carriers at 300 K", "program": "The DFT code and BoltzTraP2 26.3.1", "known_error": "In our tests against HSE06 with spin–orbit coupling, r²SCAN's mean masses were 8% off for the electrons of 12 semiconductors and 13% off for the holes of nine, which were mostly too light."}, "notes": ["A carrier's mass is the harmonic mean over directions.", "The distance to the next band is the least at one k-point, among the states within 0.1 eV of the edge.", "Coordinates of k are in the reciprocal axes of the conventional cell."], "caution": "The crystal's structure or ground state is in some doubt; see the notes after the results.", "values": {"electron_mass_mₑ": 0.64, "electron_masses_by_direction_mₑ": {"along b": 0.32, "along a": 0.76, "along c": 3.8}, "electron_density_of_states_mass_mₑ": 1.5, "effective_density_of_conduction_states_at_300_K_per_cm3": 4.8e+19, "conduction_bottom_at": "near k = (0, 0, 0.39)", "distance_to_the_next_conduction_band_eV": 0.0, "hole_mass_mₑ": 0.52, "hole_masses_by_direction_mₑ": {"along b": 0.24, "along a": 0.91, "along c": 2.1}, "hole_density_of_states_mass_mₑ": 1.1, "effective_density_of_valence_states_at_300_K_per_cm3": 3e+19, "valence_top_at": "near k = (0.4, 0, 0)", "distance_to_the_next_valence_band_eV": 0.0}, "structure": {"cell": {"a": 8.602, "b": 10.89, "c": 10.03}, "sites": [["Ba", "4c", 0.1631, 0.25, 0.093], ["Ba", "8d", 0.0496, 0.5495, 0.313], ["Sn", "4c", 0.2719, 0.25, 0.546], ["P", "4c", 0.0325, 0.25, 0.4077], ["P", "4c", 0.1928, 0.25, 0.7821], ["P", "8d", 0.1163, 0.5349, 0.9696]], "relaxed_in": "r²SCAN+rVV10", "starting_structure": "a calculated one from the Alexandria database"}, "ground_state": {"method": "r²SCAN+rVV10", "program": "dft", "energy_above_hull_meV_per_atom": 37, "magnetic_order": "none"}, "notes_on_the_results": {"notes": ["The remaining notes are on the crystal's structure and ground state.", "At its size, the gap in r²SCAN+rVV10 is typically 20 to 40% too narrow, by our tests, and can be under half the real one."]}, "run_times": {"this_property": ["r²SCAN+rVV10 single point with band energies, 7 runs (32 atoms, 36 k-points): from 12 s (bands at 2 k-points) to 1.9 min (bands at 320 k-points) on 16 vCPUs (AMD EPYC), summing to 7.6 min.", "BoltzTraP2, band interpolation and Boltzmann transport (32 atoms, 10 bands, 613 irreducible k-points): 10 s on 4 vCPUs (AMD EPYC).", "Together these used 2.0 vCPU-hours."]}}